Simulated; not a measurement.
{"title": "P in place of N, by its depth in GaN(0001)-2×2 with Ga adatoms", "sort": "surface segregation", "process": "epitaxy on GaN from the vapour, or its doping, pretreatment or contamination", "equation": "P (deep) + N (shallow) → P (shallow) + N (deep)", "surface": "GaN(0001)-2×2 with Ga adatoms: the face that ends in Ga, with one adatom over a second-layer atom (the T4 site) and one rest atom in each 2×2 unit. It is clean.", "series": [{"series": "surface segregation, as the dopant changes (its sublattice: anion sites; crystal: GaN; face: (0001)-2×2 with metal adatoms; cover: none)", "what_changes": "the dopant", "here": "P"}, {"series": "surface segregation, as the crystal changes (dopant: P; its sublattice: anion sites; face: (0001)-2×2 with metal adatoms; cover: none)", "what_changes": "the crystal", "here": "GaN"}, {"series": "surface segregation, as the face changes (dopant: P; its sublattice: anion sites; crystal: GaN; cover: none)", "what_changes": "the face", "here": "(0001)-2×2 with metal adatoms"}], "method": {"slab": "The slab has 10 atomic layers, and was built at the bulk's r²SCAN+rVV10 lattice constants. Its lowest two layers are held, as is the underside's ending of H on three dangling bonds in four and BF₃ on the fourth. The top's reconstruction and cover were chosen, and weren't tested against others. The dopant was relaxed from the lattice's sites. No other form, such as an interstitial, was searched for. For this record DFT relaxed all but the 45 held atoms of the slab's 144 (Ga₆₃B₃PN₅₉H₉F₉), in a periodic cell of 11.01 by 11.01 Å at 120° (1.05 nm²) that is 27.5 Å high.", "dft": "Plane-wave PAW DFT in our DFT code, with a cutoff of 570 eV (around which the plane waves fade out), a 2×2 mesh of k-points shifted from Γ by 0.5 and 0.5 of a step, Gaussian smearing of 0.02 eV and a dipole correction. Structures were converged on r²SCAN+rVV10's own forces, to 0.03 eV/Å unless a doubt says otherwise, by our optimiser, in which a learned potential only chooses the next point. Each energy is then a single point with a search for lower electronic states, magnetic ones included. The values in HSE06-D3(BJ), rev-vdW-DF2, RPBE and ωB97M-V are such single points on r²SCAN+rVV10's structures, and not those methods' own minima or saddles. RPBE has no dispersion term, so can put a state that dispersion binds, as it does a large adsorbed molecule, far too high.", "search": "Each slab was relaxed by DFT from the built lattice, with no search for rebuilt forms, so a lower form may exist."}, "known_errors": ["This sort of step missed our check against measurements. Against 6 measured segregation enthalpies on Si(001) and Ge(001), r²SCAN+rVV10 was off by 0.29 eV on average (53% of their mean size), and too low in 4. On the same structures the error was 0.30 eV (53%) in HSE06-D3(BJ), 0.26 eV (47%) in rev-vdW-DF2, 0.28 eV (51%) in RPBE. Of 9 differences over 0.3 eV between those cases, r²SCAN+rVV10 had the right sign in 8, and was off by 0.39 eV (72%) on average. The references are all one laboratory's, from growth that may not have reached equilibrium, and no compound was checked.", "On our structures, mostly of non-metals, VASP's single points repeated 133 of r²SCAN+rVV10's barriers to 0.008 eV on average (1% of their mean size), and 159 reaction energies to 0.012 eV (1%). A finer k-mesh moved such values by under 0.01 eV on average (under 1%), and by 0.17 eV at most.", "Segregation energies can depend more on the k-mesh than that average, where the dopant gives a carrier. A dopant can also give its carrier to the surface's own states, and its energy then needn't have levelled off by the deep reference's layer.", "Energies are electronic ones, extrapolated to no smearing, with no zero-point, thermal or entropy terms and no spin–orbit coupling. They hold for this slab and coverage, and the slab's size wasn't varied for this case."], "values": [{"quantity": "segregation energy to the second atomic layer", "definition": "The neutral slab's energy with the P atom there, less that with it in the sixth atomic layer, so it's negative where the shallower site is favoured. There is one P atom to 105 Å² of the face, so neither state is the dilute bulk's. Where a layer has several such sites, the lowest counts.", "eV": {"r²SCAN+rVV10": -1.31, "HSE06-D3(BJ)": -1.27, "rev-vdW-DF2": -1.19, "RPBE": -1.15}, "agreement": "The slab's 3 methods with dispersion agree on the sign, and span 0.12 eV, or 9% of r²SCAN+rVV10's value. RPBE, without dispersion, has the same sign as r²SCAN+rVV10."}, {"quantity": "segregation energy to the fourth atomic layer", "definition": "As for the value before, at this site.", "eV": {"r²SCAN+rVV10": -0.44, "HSE06-D3(BJ)": -0.45, "rev-vdW-DF2": -0.41, "RPBE": -0.42}, "agreement": "The slab's 3 methods with dispersion agree on the sign, and span 0.04 eV, or 9% of r²SCAN+rVV10's value. RPBE, without dispersion, has the same sign as r²SCAN+rVV10."}], "states": {"about": "All of these are r²SCAN+rVV10's, unless a key names another method. An atom's number is its place in the cell, and a bonded neighbour is any atom within about 1.3 times the sum of the covalent radii, which at a saddle can be a mere contact. A slab's gap and edges are those of the whole thin slab at its k-points, surface states and underside included, so they aren't the material's own. Those points omit Γ, so they can overstate even the slab's gap, and serve only to compare states. The dipole is the whole cell's, and is positive where its positive end is on top.", "each": [{"state": "P in the second atomic layer", "formula": "Ga₆₃B₃PN₅₉H₉F₉", "forms_relaxed_by_dft": 2, "bonded_neighbours_Å": {"P17": "Ga3 2.20, Ga6 2.27, Ga7 2.27, Ga29 2.35"}, "bader_charges_e": {"P17": -0.97}, "gap_eV": {"r²SCAN+rVV10": 1.07, "HSE06-D3(BJ)": 1.54}, "band_edges_from_the_vacuum_eV": {"r²SCAN+rVV10": {"highest_filled": -4.72, "lowest_empty": -3.65}, "HSE06-D3(BJ)": {"highest_filled": -4.8, "lowest_empty": -3.26}}, "dipole_e_Å": 1.12, "positions_Å": "Ga3 0.78 1.35 18.90; Ga6 4.05 3.17 19.40; Ga7 0.72 5.10 19.40; P17 1.88 3.25 18.76; Ga29 1.84 3.18 16.42"}, {"state": "P in the fourth atomic layer", "formula": "Ga₆₃B₃PN₅₉H₉F₉", "forms_relaxed_by_dft": 2, "bonded_neighbours_Å": {"P39": "Ga25 2.22, Ga27 2.22, Ga29 2.22, Ga51 2.24, Ga3 2.80"}, "bader_charges_e": {"P39": -1.16}, "gap_eV": {"r²SCAN+rVV10": 1.17, "HSE06-D3(BJ)": 1.66}, "band_edges_from_the_vacuum_eV": {"r²SCAN+rVV10": {"highest_filled": -4.86, "lowest_empty": -3.68}, "HSE06-D3(BJ)": {"highest_filled": -4.95, "lowest_empty": -3.29}}, "dipole_e_Å": 1.08, "positions_Å": "Ga3 0.92 1.59 18.65; Ga25 1.97 -0.24 16.57; Ga27 -1.19 1.59 16.57; Ga29 1.97 3.41 16.57; P39 0.92 1.59 15.85; Ga51 0.92 1.59 13.61"}, {"state": "P in the sixth atomic layer", "formula": "Ga₆₃B₃PN₅₉H₉F₉", "forms_relaxed_by_dft": 2, "bonded_neighbours_Å": {"P64": "Ga76 2.19, Ga54 2.20, Ga49 2.20, Ga52 2.20"}, "bader_charges_e": {"P64": -1.11}, "gap_eV": {"r²SCAN+rVV10": 1.21, "HSE06-D3(BJ)": 1.69}, "band_edges_from_the_vacuum_eV": {"r²SCAN+rVV10": {"highest_filled": -4.91, "lowest_empty": -3.7}, "HSE06-D3(BJ)": {"highest_filled": -5.0, "lowest_empty": -3.31}}, "dipole_e_Å": 1.11, "positions_Å": "Ga49 3.54 -0.21 13.94; Ga52 6.67 1.59 13.94; Ga54 3.55 3.39 13.95; P64 4.58 1.59 13.23; Ga76 4.59 1.59 11.04"}]}, "run_times": ["r²SCAN+rVV10 relaxation in our DFT code, with the learned potential PET-MAD choosing the steps, 6 runs (144 atoms): 185 to 1,534 s each on 16 vCPUs (AMD EPYC, Intel Xeon).", "r²SCAN+rVV10 single point in our DFT code, with a search for lower electronic states, 6 runs (144 atoms): 392 to 1,044 s each on 16 vCPUs (AMD EPYC, Intel Xeon).", "rev-vdW-DF2 single point in our DFT code, with a search for lower electronic states, 3 runs (144 atoms): 423 to 693 s each on 16 vCPUs (Intel Xeon).", "RPBE single point in our DFT code, with a search for lower electronic states, 3 runs (144 atoms): 149 to 566 s each on 16 vCPUs (AMD EPYC, Intel Xeon).", "HSE06-D3(BJ) single point in our DFT code, with a search for lower electronic states, 3 runs (144 atoms): 31 to 35 s each on one H100.", "ωB97M-V single point in our DFT code, with a search for lower electronic states (144 atoms): 70 s on one H100."]}